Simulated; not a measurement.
{"formula": "CaV3O8", "space_group": "C2/m", "property": "surface energy and band edges", "of": {"face": "(1 1 -2)", "termination": "O, with O at 0.80 Å beneath it as cut"}, "method": {"name": "r²SCAN+U (U = 1 eV on V) on a slab", "program": "dft"}, "notes": ["The cut isn't flat, but goes round some atoms.", "The cut breaks 6.9 Ca–O (2.38 to 2.39 Å) and 3.5 V–O (1.97 Å) bonds per nm², for the two new faces together.", "In the slab, the orbitals that have a U started from the crystal's own filling. The free atoms were slightly shaken. The outer ions' other fillings weren't searched, and one may lie lower.", "The slab is bare and stoichiometric. A learned potential (PET-OMat) chose its cut and starting positions, from which r²SCAN+U relaxed it.", "The remaining notes are on the crystal's structure and ground state.", "r²SCAN+U can choose the wrong magnetic order, or give one to a crystal that really has none.", "A U can give moments to a compound with one d electron that really has none, as it does the metal SrVO₃, and VO₂, whose ions really pair."], "caution": "Some of these results are doubtful; see the notes after them.", "structure": {"cell": {"a": 8.387, "b": 5.614, "c": 6.78, "beta": 90.91}, "sites": [["Ca", "2a", 0, 0, 0], ["V", "2c", 0, 0, 0.5], ["V", "4i", 0.3629, 0, 0.726], ["O", "4i", 0.2172, 0, 0.5434], ["O", "4i", 0.2794, 0, 0.9427], ["O", "8j", 0.0237, 0.2402, 0.2903]], "relaxed_in": "r²SCAN+U (U = 1 eV on V)", "starting_structure": "a calculated one from the Open Quantum Materials Database", "slab": {"atoms": 48, "thickness_A": 11.0, "surface_cell": {"a": 5.05, "b": 11.56, "gamma": 96.4}}}, "values": {"surface_energy_J_per_m2": null, "ionisation_energy_eV": null, "electron_affinity_eV": null}, "ground_state": {"method": "r²SCAN+U", "program": "dft", "energy_above_hull_meV_per_atom": 16, "magnetic_order": "ferromagnetic", "kind_of_order_is_decided_in_this_method": false}, "notes_on_the_results": {"notes": ["The slab, or the cell that it's set against, may not have kept the crystal's state of spins and orbitals. So its figures are unreliable, and none is given as a value.", "The remaining notes are on the crystal's structure and ground state.", "Learned potentials relaxed some other structures of this formula and put them higher, and DFT didn't calculate them, so one may still be lower.", "The magnetic order is undecided, since the lowest states are too close to rank with confidence.", "The gap depends on the order: in r²SCAN+U and on the same k-points, another state, with opposed spins and no net moment, has a gap that is 0.19 eV wider."], "on_the_method": {"known_error": "None applies, since it gives no value."}}, "run_times": {"this_property": ["The learned potential PET-OMat, first guess at the structure, which DFT may not use (12 atoms): 7 s on 4 vCPUs (AMD EPYC).", "The learned potential PET-OMat, screening and relaxations of candidate slabs, 3 runs (at most 96 atoms): from 2.8 min (1 face) to 9.8 min (12 faces) on 16 vCPUs, summing to 16 min.", "r²SCAN+U relaxation in a fixed cell, 8 runs (spin-polarised): from 34 s (12 atoms, 195 k-points, 6 steps) to 6.2 min (72 atoms, 15 k-points, cell with vacuum, 8 steps) on 16 vCPUs (AMD EPYC), summing to 24 min.", "r²SCAN+U single point, 10 runs (spin-polarised): from 12 s (12 atoms, 195 k-points) to 1.8 min (72 atoms, 18 k-points, cell with vacuum) on 16 vCPUs, summing to 9.2 min.", "r²SCAN+U single point with band energies, 2 runs (72 atoms, bands at 22 k-points, spin-polarised, cell with vacuum): 3.3 min (15 k-points) and 3.6 min (18 k-points) on 16 vCPUs (AMD EPYC).", "r²SCAN+U single point with band energies, 2 runs (12 atoms, bands at 1 k-point, spin-polarised): 9 s (48 k-points) and 15 s (147 k-points) on 4 vCPUs (AMD EPYC).", "HSE06 single point with band energies (12 atoms, 48 k-points, bands at 3 k-points, spin-polarised): 22 s on 16 vCPUs (AMD EPYC).", "HSE06 single point, 2 runs (48 atoms, spin-polarised, cell with vacuum): 49 min (6 k-points) and 1.8 h (8 k-points) on 16 vCPUs (AMD EPYC).", "Together these used 57 vCPU-hours.", "These runs were for 3 cuts of its faces together."]}}